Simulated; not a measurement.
{"formula": "Ca2Cu3ZnP4", "space_group": "P-4m2", "property": "optical response and colour of a metal", "method": {"name": "r²SCAN", "program": "dft", "known_error": "In our tests on 21 metals, its reflectance near 633 nm missed the measured one by 4 percentage points in the median, but by 19 to 28 in copper, TiN and AuAl₂, and in an earlier test by 38 in VN."}, "notes": ["The spectrum is that of independent particles, without local fields or spin–orbit coupling. The free electrons' damping isn't calculated, but taken as 0.1 eV. The transitions between bands are smeared by 0.1 eV, and their lifetimes, which would smooth peaks and dips, are left out.", "A reflectance is a flat surface's at normal incidence, and the colour is that of its mirror reflection in daylight. They and ε are means over polarisations. The film is free-standing and has that mean ε, and the sunlight is AM1.5G. The sphere is far smaller than the wavelength, and a value for a range is a mean over photon energy. The dip is the lowest clear local minimum from 390 to 750 nm, and its place is only rough.", "r²SCAN puts the filled d bands of Cu too high, so any transitions from them begin too low, in a true metal by some tenths of an eV.", "The lowest plasmon is taken as the first energy at which ε₁ rises through zero with an ε₂ under 2, or under 5 if that zero is sharp. The strongest peak of energy loss can lie far higher. Over 8 eV ε₁ often grazes zero, so the plasmon can be many eV wide, and another zero could have counted. Its energy hasn't been tested against measurement."], "values": {"unscreened_plasma_energy_of_free_electrons_eV": 4.59, "least_unscreened_plasma_energy_over_polarisations_eV": 0.83, "polarisation_of_plasmon_and_onset": "across c", "lowest_plasmon_eV": 16.53, "interband_onset_eV": null, "reflectance_percent": {"450 nm": 40, "550 nm": 37, "633 nm": 32, "650 nm": 32}, "permittivity_at_633_nm": {"ε1": 8.9, "ε2": 6.1}, "dip_in_reflectance": {"wavelength_nm": 630, "reflectance_percent": 32}, "interband_ε2": {"0.5 eV": 5.3, "0.75 eV": 6.3, "1 eV": 6.6, "1.25 eV": 5.9, "1.5 eV": 5.4, "2 eV": 5.9, "3 eV": 14, "5 eV": 9.4}, "colour_CIELAB": {"L*": 67, "a*": -5, "b*": -5, "C*": 7}, "sunlight_absorbed_by_an_opaque_piece_percent": 54, "daylight_through_a_10_nm_film_percent": 39, "width_of_hyperbolic_range_eV": 0.98, "absorption_of_a_small_sphere_in_water_um2_per_um3": {"400 to 700 nm": 11, "700 to 1350 nm": 9.9}, "mean_interband_ε2_from_800_to_2500_nm": 6.1}, "structure": {"cell": {"a": 4.076, "c": 9.777}, "sites": [["Ca", "2g", 0, 0.5, 0.2608], ["Cu", "1a", 0, 0, 0], ["Cu", "2g", 0, 0.5, 0.6235], ["Zn", "1b", 0.5, 0.5, 0], ["P", "1c", 0.5, 0.5, 0.5], ["P", "1d", 0, 0, 0.5], ["P", "2g", 0, 0.5, 0.8588]], "relaxed_in": "r²SCAN", "starting_structure": "a calculated one from the Alexandria database"}, "ground_state": {"method": "r²SCAN", "program": "dft", "energy_above_hull_meV_per_atom": 81, "magnetic_order": "none"}, "notes_on_the_results": {"notes": ["The free electrons' plasma energy is 4.59 eV (5.6 across c and 0.8 along c). The plasmon is given for light polarised across c, where the crystal conducts best. That polarisation's ε₁ first rises through zero at 1.62 eV, but with an ε₂ of 7.1 that is too damped to count as a plasmon. The lowest zero that is sharp, or has little loss, is the plasmon at 16.53 eV.", "Up to 8 eV, the mean ε₂ of the transitions between bands has a local peak of 15 at 3.3 eV. For light polarised across c, the ε₂ of the transitions between bands is already over 1 at 0.3 eV, the lowest energy that is looked at, so no onset is given. A clear window, in which it stays under 1 just above the plasmon, is looked for only where the plasmon lies under 5 eV.", "At 633 nm, by axis, ε is 4.1 + 6.2i across c and 18 + 5.7i along c. Depending on the polarisation, it reflects 28% across c and 40% along c, a contrast of 13 points by the unrounded values.", "Between 0.5 and 5 eV, a small sphere of it in water absorbs with its most prominent peak at 1.46 eV, where its cross-section for each volume is 16 μm² per μm³ and ε is −2.8 + 6.8i for the polarisation that absorbs most. By 5 eV that cross-section has risen further, to 53. The sphere's plasmon needs ε₁ near −3.5 and a small ε₂.", "From 0.3 eV, the lowest energy that is looked at, to 1.28 eV the crystal is hyperbolic: ε₁ is negative for one polarisation and positive for another, and in both larger in size than ε₂. The loss matters least at 0.50 eV, where ε is −106 + 30i across c and 17 + 4.6i along c. Its upper end is set by the negative ε₁, and just beyond it ε is −7.8 + 7.9i across c."]}, "run_times": {"this_property": ["r²SCAN single point with independent-particle optics (10 atoms, 384 k-points, 192-point k-mesh for the optics, 115 bands, k·p interpolation between the k-points): 2.5 min on 4 vCPUs (AMD EPYC)."]}}